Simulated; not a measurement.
{"formula": "Ag2InBSe4", "space_group": "I-4", "property": "Seebeck coefficient against doping and temperature", "of": {"carriers": "holes"}, "method": {"name": "Boltzmann equation at a constant relaxation time, on r²SCAN's bands with spin–orbit coupling", "program": "The DFT code and BoltzTraP2 26.3.1", "known_error": "In our tests on 18 doped crystals with gaps under 1 eV in r²SCAN, it missed 76 measured coefficients by 24 μV/K in the median, and nine in ten by under 100."}, "notes": ["BoltzTraP2 interpolated the bands from 459 k-points that symmetry leaves distinct, and misses further points near the edges by about 2 meV.", "Each mass is that of one parabolic band with as many holes and the same conductivity or Seebeck coefficient. Those are of the holes alone, and count the undoped crystal's own among them.", "The values without an axis are for grains of all orientations side by side.", "While one sign of carrier conducts, the coefficient depends on how the relaxation time changes with energy, and not on its length. The second set of values has scattering in proportion to the density of states, which in doped crystals missed measurements by more, nearly always falling short, and sometimes had the wrong sign.", "Doping only moves the Fermi level in the static crystal's bands, which is crude at 10²¹ per cm³. Phonon drag and polarons are left out, and whether the crystal can be so doped or so heated isn't calculated.", "The remaining notes are on the crystal's structure and ground state.", "r²SCAN puts Cu's and Ag's filled d levels too high, so such a compound's gap is typically 0.6 to 1.1 eV too narrow, and can close."], "caution": "Some of these results are doubtful; see the notes after them.", "structure": {"cell": {"a": 5.929, "c": 10.691}, "sites": [["Ag", "2a", 0, 0, 0], ["Ag", "2c", 0, 0.5, 0.25], ["In", "2b", 0, 0, 0.5], ["B", "2d", 0, 0.5, 0.75], ["Se", "8g", 0.2073, 0.2938, 0.8573]], "relaxed_in": "r²SCAN", "starting_structure": "a calculated one, made by putting other elements into a structure from the Materials Project or the Crystallography Open Database and relaxing it with the learned potential PET-OMat"}, "values": {"net_doping_per_cm3": [1e+18, 1e+19, 1e+20, 1e+21], "seebeck_coefficient_microvolt_per_K": {"300 K": [600, 404, 224, 98], "600 K": [723, 525, 331, 154], "900 K": [501, 569, 375, 183]}, "seebeck_coefficient_with_scattering_by_density_of_states_microvolt_per_K": {"300 K": [495, 300, 125, 38], "600 K": [606, 429, 239, 100], "900 K": [-566, 240, 308, 145]}, "seebeck_coefficient_by_axis_microvolt_per_K": {"a": {"300 K": [604, 408, 228, 101], "600 K": [726, 528, 334, 155], "900 K": [549, 570, 376, 183]}, "c": {"300 K": [583, 386, 206, 81], "600 K": [707, 509, 316, 147], "900 K": [300, 561, 372, 186]}}, "conductivity_over_relaxation_time_1e18_per_ohm_m_s": {"300 K": [0.033, 0.32, 3.1, 24], "600 K": [0.025, 0.24, 2.4, 21], "900 K": [0.026, 0.21, 2.0, 18]}, "conductivity_over_relaxation_time_by_axis_1e18_per_ohm_m_s": {"a": {"300 K": [0.039, 0.39, 3.7, 30], "600 K": [0.031, 0.31, 3.0, 26], "900 K": [0.031, 0.26, 2.5, 23]}, "c": {"300 K": [0.019, 0.19, 1.8, 11], "600 K": [0.012, 0.12, 1.2, 9.6], "900 K": [0.015, 0.099, 0.97, 8.6]}}, "undoped_seebeck_coefficient_microvolt_per_K": {"600 K": -576, "900 K": -379}, "undoped_seebeck_coefficient_with_scattering_by_density_of_states_microvolt_per_K": {"600 K": -728, "900 K": -460}, "undoped_seebeck_coefficient_by_axis_microvolt_per_K": {"a": {"600 K": -528, "900 K": -344}, "c": {"600 K": -677, "900 K": -452}}, "undoped_conductivity_over_relaxation_time_1e18_per_ohm_m_s": {"600 K": 0.00086, "900 K": 0.033}, "undoped_conductivity_over_relaxation_time_by_axis_1e18_per_ohm_m_s": {"a": {"600 K": 0.00088, "900 K": 0.034}, "c": {"600 K": 0.00083, "900 K": 0.031}}, "undoped_carriers_of_each_sign_per_cm3": {"600 K": 3800000000000000.0, "900 K": 1.6e+17}, "fermi_level_below_the_valence_band_top_eV": {"300 K": [-0.11, -0.05, 0.02, 0.12], "600 K": [-0.29, -0.17, -0.05, 0.1], "900 K": [-0.5, -0.32, -0.14, 0.06]}, "conductivity_mass_in_electron_masses": {"300 K": [0.86, 0.87, 0.91, 1.2], "600 K": [1.1, 1.1, 1.2, 1.4], "900 K": [1.4, 1.4, 1.4, 1.5]}, "seebeck_mass_in_electron_masses": {"300 K": [2.3, 2.3, 2.5, 3.5], "600 K": [3.0, 3.0, 3.0, 3.2], "900 K": [2.9, 2.9, 2.9, 2.8]}, "highest_power_factor_over_relaxation_time_1e10_W_per_m_K2_s": {"300 K": 23, "600 K": 49, "900 K": 62}, "doping_at_that_power_factor_per_cm3": {"300 K": 7e+20, "600 K": 9e+20, "900 K": 1e+21}, "seebeck_coefficient_at_that_power_factor_microvolt_per_K": {"300 K": 116, "600 K": 162, "900 K": 183}, "gap_of_these_bands_eV": 0.93}, "ground_state": {"method": "r²SCAN", "program": "dft", "energy_above_hull_meV_per_atom": 32, "magnetic_order": "none"}, "notes_on_the_results": {"notes": ["The undoped crystal's own electrons and holes change the coefficient by 10 μV/K or more up to 10¹⁸ per cm³ at 900 K, and the second set's often at heavier doping and lower temperature too. Those values hang on the gap, and on giving electrons and holes the same relaxation time. r²SCAN usually makes a gap too narrow. HSE06 gives these bands a gap of 1.51 eV.", "The bands have a gap of 0.93 eV, against a gap of 0.94 eV without spin–orbit coupling.", "Within 0.3 eV of their top, the valence bands have maxima at a point near k = (0.01, 0.56, 0.01) (4 valleys, in one spin–orbit branch), at a point near k = (0.56, 0, 0) (4 valleys, in one spin–orbit branch, 0.02 eV lower), at a point near k = (0.08, 0, 0) (one valley, in one spin–orbit branch, 0.09 eV lower) and at Γ (one valley, 0.20 eV lower). Here k is in the reciprocal axes of the conventional cell. Valleys with a barrier of under 15 meV between them count as one. Where the coupling parts the spins, a valley that is named for a point may lie beside it.", "The undoped values hang on the gap, and the coefficient above all on the assumption that electrons and holes have the same relaxation time. At 600 K they hold only for a perfect crystal, since a real one's defects can outnumber so few carriers. At 600 K the coefficient can be tens of μV/K off, since the sums count no state over 18 kT from the Fermi level. At 300 K the gap is too wide for the sums to give them.", "The highest power factor is sought among the dopings of 10¹⁷ to 10²¹ per cm³ that give the coefficient the carriers' own sign, and leave the Fermi level within 0.5 eV of the gap. At 900 K it is still rising at one of those limits."]}, "run_times": {"this_property": ["r²SCAN+SOC single point with band energies, 4 runs (8 atoms, 5×5×5 k-mesh): from 17 s (bands at 21 k-points) to 92 s (bands at 267 k-points) on 16 vCPUs (AMD EPYC), summing to 3.1 min.", "BoltzTraP2, band interpolation and Boltzmann transport (8 atoms, 10 bands, 459 irreducible k-points): 14 s on 4 vCPUs (Intel Xeon).", "BoltzTraP2, band interpolation and search for valleys (8 atoms, 10 bands, 459 irreducible k-points): 12 s on 4 vCPUs (Intel Xeon).", "Together these used 52 vCPU-minutes."]}}